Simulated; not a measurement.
{"formula": "KCuF3", "space_group": "I4/mcm", "property": "the electronic and static permittivities, Born charges and optical vibrations at Γ", "method": {"name": "the dielectric response, starting from the crystal as relaxed in r²SCAN+rVV10", "program": "our DFT code", "run_in": "r²SCAN+rVV10, with HSE06's ε∞", "as_run": ["Our DFT code calculated the vibrations at Γ and the Born charges in r²SCAN+rVV10, from the forces and the Berry phases with atoms moved, for the relaxed crystal, in its magnetic order. Perturbation theory here doesn't take that functional with spin, so the electronic permittivity is HSE06's, on the same structure. In our tests HSE06's electronic permittivity was 5% below the measured one in MnO, and 7 to 25% below PBEsol+U's in four oxides."], "by_quantity": ["birefringence: HSE06, on the structure from r²SCAN+rVV10, of the electrons alone, at long wavelengths; in size", "electronic permittivity: HSE06, on the structure from r²SCAN+rVV10", "refractive index: HSE06, on the structure from r²SCAN+rVV10, of the electrons alone, at long wavelengths"], "in_general": "Perturbation theory gives the electronic permittivity and, except in most magnets, the Born charges. Where it can't take the ground state's functional, another stands in. Harmonic vibrations give the ions' part. Against measurements, r²SCAN's electronic permittivity was typically 5% off (HSE06's 2%), at worst 31% high or 66% low, and the top frequency 3%. Across 120 crystals, r²SCAN's static permittivity was typically 4% off below 20, and 21% above. Our DFT code gives the electrons' response and force constants. A repeat uses VASP. Our own scripts take slopes where runs give only forces or Berry phases, impose symmetry and sum rules, find the modes, and apply Gonze and Lee's formulas."}, "notes": ["Our DFT code calculated the vibrations at Γ and the Born charges in r²SCAN+rVV10, from the forces and the Berry phases with atoms moved, for the relaxed crystal, in its magnetic order. Perturbation theory here doesn't take that functional with spin, so the electronic permittivity is HSE06's, on the same structure. In our tests HSE06's electronic permittivity was 5% below the measured one in MnO, and 7 to 25% below PBEsol+U's in four oxides."], "structure": {"cell": {"a": 5.778, "c": 7.793}, "sites": [["K", "4a", 0, 0, 0.25], ["Cu", "4d", 0, 0.5, 0], ["F", "4b", 0, 0.5, 0.25], ["F", "8h", 0.2306, 0.7306, 0]], "relaxed_in": "r²SCAN+rVV10", "starting_structure": "a measured one from the Crystallography Open Database"}, "values": {"electronic_permittivity": "2.36 (in HSE06, on the structure from r²SCAN+rVV10)", "static_permittivity": 6.3, "refractive_index": "1.538 (in HSE06, on the structure from r²SCAN+rVV10)", "birefringence": "0.019 (in HSE06, on the structure from r²SCAN+rVV10)", "lowest_optical_vibration_at_Γ_in_cm⁻¹": "58 (in r²SCAN+rVV10)", "highest_vibration_at_Γ_without_the_longitudinal_shift_in_cm⁻¹": "503 (in r²SCAN+rVV10)", "highest_vibration_at_Γ_with_the_longitudinal_shift_in_cm⁻¹": 576}, "notes_on_the_results": {"notes": ["Electronic permittivity ε∞, with the ions held: 2.34 in the plane of a and b and 2.40 along c, with a mean of 2.36. Well below the gap and above the vibrations, the mean gives a refractive index of 1.538, and the birefringence is 0.019, with the higher index for a field along c.", "Born charges in e, as means over directions: K +1.20, Cu +2.11 (principal values +1.58, +2.27 and +2.49), F1 −1.08 (principal values −1.84, −0.70 and −0.70), F2 −1.12 (principal values −1.72, −0.83 and −0.80).", "Static permittivity, with the ions free and the cell held: 6.44 in the plane of a and b and 6.00 along c, with a mean of 6.29. Of the 3.93 that the ions add to the mean, 1.30 comes from the vibration at 133 cm⁻¹ (kinetic energy 73% K, 14% F and 13% Cu), 0.79 from that at 206 cm⁻¹ (60% Cu and 40% F) and 0.50 from that at 135 cm⁻¹ (75% K and 16% Cu). The polar vibrations' mean frequency, weighted by what each adds and taken over inverse squares, is 171 cm⁻¹.", "Optical vibrations at Γ, without the longitudinal shift, run from 58 to 503 cm⁻¹, and number 27. The lowest one's kinetic energy is 99% F, and the highest one's 100% F. With the field that a long polar wave brings, the highest frequency in any direction is 576 cm⁻¹, and that vibration's kinetic energy is 78% F and 21% Cu.", "For comparison, the crystal was relaxed again and calculated wholly in PBEsol, with a U of 7 eV on Cu, without dispersion forces. Its volume there is 3.0% larger. That gives a mean electronic permittivity of 2.64 and a static one of 8.57, with the lowest vibration at 3i cm⁻¹."]}, "run_times": {"this_calculation": ["Our DFT code, r²SCAN+rVV10 finite-difference Γ-point phonons with their ground state (20 atoms, 96 k-points, spin-polarised): 21 min on 16 vCPUs (Intel Xeon).", "Our DFT code, r²SCAN+rVV10 single point with Berry-phase polarisation, 10 runs (20 atoms, 245 k-points, spin-polarised): 41 s to 6.0 min each on 16 vCPUs, summing to 24 min.", "Our DFT code, HSE06 single point (20 atoms, 36 k-points, spin-polarised): 28 s on 16 vCPUs (AMD EPYC).", "Our DFT code, HSE06 DFPT permittivity and Born charges with their ground state (20 atoms, 36 k-points, spin-polarised): 9.5 min on 32 vCPUs (AMD EPYC).", "Our DFT code, PBEsol+U single point, 5 runs (20 atoms, spin-polarised): from 7 s (36 k-points, light settings) to 21 s (150 k-points) on 4 vCPUs (Intel Xeon), summing to 55 s.", "Our DFT code, PBEsol+U search for the lowest filling of the orbitals, 2 runs (20 atoms, spin-polarised, light settings): 6 s (8 k-points) and 31 s (18 k-points) on 4 vCPUs (Intel Xeon).", "Our DFT code, PBEsol+U relaxation (20 atoms, 36 k-points, spin-polarised, 7 steps): 28 s on 4 vCPUs (Intel Xeon).", "Our DFT code, PBEsol+U single point with band energies, 2 runs (20 atoms, 150 k-points, spin-polarised): 7 s (bands at 17 k-points) and 9 s (bands at 45 k-points) on 16 vCPUs (AMD EPYC).", "Our DFT code, PBEsol+U DFPT Γ-point phonons, permittivity and Born charges with their ground state (20 atoms, 64 k-points, 64-point k-mesh for the field's response in a reduced basis, spin-polarised): 22 min on 16 vCPUs (Intel Xeon).", "Together these used 23 vCPU-hours."]}}